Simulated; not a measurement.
{"formula": "K3NaCr2O8", "space_group": "C2/c", "property": "electric field gradients and quadrupole couplings", "method": {"name": "r²SCAN", "program": "dft", "known_error": "In our tests on 74 crystals, 83 quadrupole couplings of various elements lay typically 10% from the measured ones, and within 25% four times in five, though small ones can be far off."}, "notes": ["The gradients are for atoms at rest. Vzz is the tensor's principal value of largest size. A coupling is the size of eQVzz/h, for the isotope's tabulated quadrupole moment Q (Stone, IAEA, INDC(NDS)-0833, 2021). A site's number counts its element's sites in the structure's order.", "The remaining notes are on the crystal's structure and ground state.", "In a chromate or an alkali metal's vanadate, the gap in r²SCAN can be too wide, as four were by 15 to 23% in our tests."], "caution": "Some of these results are doubtful; see the notes after them.", "values": {"sites": {"K1": {"Vzz_1e21_V_per_m2": -1.28, "asymmetry": 0.89, "isotope": "39K", "quadrupole_coupling_size_MHz": 1.87, "highest_NQR_line_MHz": 1.05}, "K2": {"Vzz_1e21_V_per_m2": -0.95, "asymmetry": 0.37, "isotope": "39K", "quadrupole_coupling_size_MHz": 1.39, "highest_NQR_line_MHz": 0.71}, "Na": {"Vzz_1e21_V_per_m2": -0.56, "asymmetry": 0.22, "Vzz_axis": "at 47° to its shortest bond (to O)", "isotope": "23Na", "quadrupole_coupling_size_MHz": 1.41, "highest_NQR_line_MHz": 0.712}, "Cr": {"Vzz_1e21_V_per_m2": -1.56, "asymmetry": 0.69, "isotope": "53Cr", "quadrupole_coupling_size_MHz": 5.66, "highest_NQR_line_MHz": 3.05}, "O1": {"Vzz_1e21_V_per_m2": 3.2, "asymmetry": 0.47, "isotope": "17O", "quadrupole_coupling_size_MHz": 1.98, "highest_NQR_line_MHz": 0.571}, "O2": {"Vzz_1e21_V_per_m2": 3.34, "asymmetry": 0.35, "isotope": "17O", "quadrupole_coupling_size_MHz": 2.06, "highest_NQR_line_MHz": 0.606}, "O3": {"Vzz_1e21_V_per_m2": 2.79, "asymmetry": 0.17, "isotope": "17O", "quadrupole_coupling_size_MHz": 1.73, "highest_NQR_line_MHz": 0.515}, "O4": {"Vzz_1e21_V_per_m2": 3.22, "asymmetry": 0.37, "isotope": "17O", "quadrupole_coupling_size_MHz": 1.99, "highest_NQR_line_MHz": 0.583}}}, "structure": {"cell": {"a": 10.059, "b": 5.83, "c": 14.971, "beta": 89.75}, "sites": [["K", "4e", 0, 0.0564, 0.25], ["K", "8f", 0.172, 0.4796, 0.5858], ["Na", "4a", 0, 0, 0], ["Cr", "8f", 0.1625, 0.4832, 0.8644], ["O", "8f", 0.0829, 0.2416, 0.8836], ["O", "8f", 0.0826, 0.306, 0.4149], ["O", "8f", 0.1718, 0.4613, 0.2583], ["O", "8f", 0.1876, 0.0336, 0.092]], "relaxed_in": "r²SCAN", "starting_structure": "a measured one from the Crystallography Open Database"}, "ground_state": {"method": "r²SCAN", "program": "dft", "energy_above_hull_meV_per_atom": 0, "magnetic_order": "none"}, "notes_on_the_results": {"notes": ["Where the asymmetry is near 1, Vzz's sign and axis say little."]}, "run_times": {"this_property": ["r²SCAN single point with electric field gradients (28 atoms, 98 k-points): 14 s on 16 vCPUs (AMD EPYC)."]}}